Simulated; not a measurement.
{"property": "adsorption energy", "adsorbate": "SiH4", "adsorbate_name": "silane", "adsorbate_formula": "H4Si", "surface": "TiN(111), with a full layer of NH in the places of the next N", "series": ["Adsorption of the hydrides of Si, P, S and Cl on TiN(111), with a full layer of NH in the places of the next N, changing the element", "Adsorption of the chlorosilanes on TiN(111), with a full layer of NH in the places of the next N, changing the number of Cl", "Adsorption of the methylsilanes on TiN(111), with a full layer of NH in the places of the next N, changing the number of methyl groups", "Adsorption of the dimethylaminosilanes on TiN(111), with a full layer of NH in the places of the next N, changing the number of amino groups", "Adsorption of SiHx on TiN(111), with a full layer of NH in the places of the next N, changing the number of H", "Adsorption of the compounds SiX4 on TiN(111), with a full layer of NH in the places of the next N, changing the ligands", "Adsorption of SiH4 on NHx-ended nitrides, changing the nitride", "Adsorption of SiH4 on TiN(111), changing how the surface is ended"], "definition": "The energy of the slab with one adsorbate, less those of the relaxed clean slab and the free adsorbate, so that a negative one means binding. It has no zero-point, thermal or spin–orbit term.", "method": "Plane-wave PAW DFT, with a dipole correction and Gaussian smearing of 0.2 eV, extrapolated to none. r²SCAN+rVV10 relaxed the slabs at a cutoff of 570 eV with a shifted 2×2 mesh, and their energies are single points with a shifted 3×3 mesh. rev-vdW-DF2 and vdW-DF2 each relaxed the lowest structure and its references again, with no search of its own (so a looser form may be lower in it) and with the slab scaled to its own lattice, at 510 eV (570 for vdW-DF2). The free adsorbate is in a box, at Γ with 0.01 eV of smearing. The DFT code's cutoffs are the middle of a smooth edge, and its single points have its search for lower electronic states. The slab's runs have no spin.", "slab": "The slab was cut from the bulk crystal, with 7 atomic layers, of which 4 are Ti. The lowest 3 are held at the bulk's places. A held layer of O covers its back. Its cell has 48 Ti, 48 N, 12 H and 12 O, and one adsorbate on one side, which is 1.08 per nm².", "search": "The learned potential PET-MAD with D3 and another learned potential proposed poses from 208 starts and 48 further moves. DFT took a few steps in 10 trials, and went on to relax 2. The search was for the whole molecule, and didn't look for its reactions, whose products may lie much lower. Starts were put in contact, so a barrier may lie between the gas and a structure here.", "known_errors": "This sort of face wasn't checked against measurements. On others r²SCAN+rVV10 mostly bound small adsorbates too strongly, with mean errors of 23% for atoms, radicals and CO on bare metals, 31% for other molecules there and 41% on bare conducting compounds. Against the RPA on its own structures, on Cu, Ru, Mo and TiN, r²SCAN+rVV10 bound molecules more strongly by 0.42 eV on average (44%, in 38 cases), and atoms and radicals by 0.45 eV (12%, in 17). rev-vdW-DF2 did so by 21% and 13%. In 70 random cases, two searches that were at least as thorough as this one differed by over 0.05 eV in five (by up to 1.2 eV, or about 50%), and in a sixth only one of them found a minimum with the molecule whole. So a lower structure is missed in a few per cent or more. In 25 cases, 1.3 to 2 times the area moved the energy by 0.02 eV on average (1%), and 0.19 at most. On ten metallic faces two more held layers moved CO's and O's energies by 0.06 eV on average (2%), and by 0.13 at most.", "notes": ["The full, ordered layer is an idealised ending."], "adsorption_energy_eV": {"r²SCAN+rVV10": -0.21, "rev-vdW-DF2": -0.2, "vdW-DF2": -0.21}, "agreement": "The 3 functionals agree on the sign. They span 0.01 eV, or 5% of r²SCAN+rVV10's value.", "in_r²SCAN+rVV10": {"geometry": {"about": "A bond here is a distance within 0.4 Å of the sum of two covalent radii, or 0.3 Å with H.", "binding": "No atom of it is within bonding distance of the surface, and it has no ordinary hydrogen bond.", "pair_that_comes_nearest_to_a_bond_ang": {"adsorbate Si to surface H": 2.97}, "height_of_its_lowest_Si_over_the_outermost_N_ang": 3.4, "its_most_changed_bonds_free_and_adsorbed_ang": {"Si–H": [[1.481, 1.483], [1.481, 1.483], [1.481, 1.483], [1.481, 1.483]]}, "largest_move_in_the_slab_but_for_H_ang": {"Ti": 0.01}, "shortest_distance_to_its_periodic_images_ang": 8.34}, "parts_of_the_energy_eV": {"straining_the_slab": 0.0, "straining_the_adsorbate": 0.0, "joining_the_two_in_those_shapes": -0.21}, "rVV10's_term_within_the_whole_eV": -0.15, "bader_charges_e": {"net_on_the_adsorbate's_atoms": 0.0}, "dipole_of_the_free_adsorbate_debye": 0.0, "work_function_clean_and_covered_eV": [2.49, 2.54], "vibrations": {"about": "Harmonic and unscaled. The slab is fixed. Modes against the surface are rough, and those under 100 cm⁻¹ aren't listed.", "free_per_cm": [2243, 2243, 2242, 2233, 977, 977, 908, 907, 907], "adsorbed_per_cm": [2232, 2230, 2230, 2220, 970, 970, 901, 901, 897, 147, 146], "change_of_zero_point_energy_on_adsorption_eV": 0.03}, "structure": {"about": "In Å, from the slab's nearest atom, with z along the outward normal.", "cell_ang": [[10.347, 0.0, 0.0], [-5.174, 8.961, 0.0], [0.0, 0.0, 27.0]], "adsorbate": ["Si -0.89 -1.52 2.39", "H -0.89 -1.52 3.87", "H -1.59 -2.73 1.90", "H 0.51 -1.52 1.90", "H -1.59 -0.31 1.90"], "nearest_atoms_of_the_slab": ["H 0.00 0.00 0.00", "H -2.66 -1.53 0.00", "H 0.00 -3.07 0.00", "H -2.61 1.45 0.01", "H 2.56 -1.53 0.01", "H -2.61 -4.52 0.01", "N -2.61 -1.52 -1.01", "N -0.02 -0.03 -1.01", "N -0.02 -3.02 -1.01", "N -2.60 1.46 -1.01", "N -2.60 -4.51 -1.01", "N 2.57 -1.52 -1.01"]}}, "as_the_other_functionals_relaxed_it": {"rev-vdW-DF2": {"lattice_longer_by_percent": 0.1, "distance_from_its_Si_to_H_ang": 3.02}, "vdW-DF2": {"lattice_longer_by_percent": 2.5, "distance_from_its_Si_to_H_ang": 3.12}}, "orbital_levels_from_the_vacuum_eV": {"about": "An empty level within 1.2 eV of the vacuum is left out.", "r²SCAN+rVV10": {"free_adsorbate": {"highest_filled": -8.83}}}, "runs_below": "They are those on the slab with its adsorbate, and any that ran out of memory. The references' had like inputs, and are left out with their warnings. The first steps were stopped after six on purpose, which the DFT code can call a failure.", "run_times": ["relaxations with a learned potential, and not DFT (125 atoms): 10 s on one shared H100.", "search for poses with the learned potential PET-MAD-S 1.6.0 and D3 (125 atoms): 761 s on 16 vCPUs (Intel Xeon).", "r²SCAN+rVV10 first steps from several poses in the DFT code, 3 runs (125 atoms): 433 to 986 s each on 8 vCPUs (AMD EPYC).", "r²SCAN+rVV10 forces at displaced structures, for vibrations, in the DFT code (125 atoms): 2,093 s on 8 vCPUs (AMD EPYC).", "r²SCAN+rVV10 single point, 2 runs (125 atoms): 405 to 646 s each on 8 vCPUs (AMD EPYC).", "rev-vdW-DF2 relaxation (125 atoms): 108 s on 8 vCPUs (AMD EPYC).", "rev-vdW-DF2 single point (125 atoms): 150 s on 8 vCPUs (AMD EPYC).", "vdW-DF2 relaxation (125 atoms): 147 s on 8 vCPUs (AMD EPYC).", "vdW-DF2 single point (125 atoms): 133 s on 8 vCPUs (AMD EPYC)."]}